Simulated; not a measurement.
{"formula": "Mg4RhZn3", "space_group": "P4/mmm", "property": "orbital make-up of the electronic states", "method": {"name": "r²SCAN, with Löwdin's projections of the states", "program": "our DFT code", "known_error": "In our tests on 61 crystals, our DFT code and VASP agreed within 0.05 eV on a centre and 1 point on a share nine times in ten, but another choice of orbitals often changes a share by 10 to 60% of itself, and typically moves a centre by 0.1 eV, or by 0.3 for an early metal's d and 0.7 for a metal's p."}, "notes": ["Our DFT code projects the states on free atoms' orbitals, made orthogonal by Löwdin's method, and our own script averages over energy, so counts and shares are approximate.", "A shell's centre is the mean energy of the middle 80% of its filled states, over all its element's atoms, and its marks are the means around their 10% and 90% points. Its count includes its share of the bonds, so a formally empty shell has one too.", "In our tests against measurement (in arXiv:1505.05245 and arXiv:2007.11150), r²SCAN put the d states of Zn and Cd 1.6 to 3.2 eV too high.", "Energies are from the Fermi level, and states are counted down to −12 eV, or −17 for Zn 3d. A shell may have gaps between its marks, so its centre is a mean and needn't be a level. Weight in a distant band can pull a mark far out, and the centre too.", "Densities of states are of both spins, and are converged to about 5%, except beside narrow peaks and in dips. Those at the Fermi level are averaged over about 0.1 eV, so beside a steep edge they take in its tail."], "caution": "Some of these results are doubtful; see the notes after them.", "values": {"filled_shells": {"Rh 4d": {"electrons_per_atom": 9.0, "centre_eV": -2.16, "lower_mark_eV": -3.3, "upper_mark_eV": -1.0}, "Zn 3d": {"electrons_per_atom": 10.0, "centre_eV": -7.7, "lower_mark_eV": -7.9, "upper_mark_eV": -7.5}}, "states_at_the_fermi_level_per_eV_per_atom": 0.29, "mean_states_per_eV_per_atom_in_ranges_from_the_fermi_level": {"−1.5 to 0 eV": 0.41, "−0.3 to 0 eV": 0.3, "0 to 0.3 eV": 0.29, "0 to 1.5 eV": 0.29}, "shares_at_the_fermi_level_percent": {"Rh 4d": 17, "Zn 3d": 1, "the rest": 82}, "states_at_the_fermi_level_per_eV_per_atom_of_its_element": {"Rh 4d": 0.4, "Zn 3d": 0.004}}, "structure": {"cell": {"a": 4.474, "c": 6.544}, "sites": [["Mg", "4i", 0, 0.5, 0.2397], ["Rh", "1a", 0, 0, 0], ["Zn", "1b", 0, 0, 0.5], ["Zn", "1c", 0.5, 0.5, 0], ["Zn", "1d", 0.5, 0.5, 0.5]], "relaxed_in": "r²SCAN", "starting_structure": "a calculated one from the Alexandria database"}, "ground_state": {"method": "r²SCAN", "program": "our DFT code", "energy_above_hull_meV_per_atom": 81, "magnetic_order": "none"}, "notes_on_the_results": {"notes": ["Within 1.5 eV of the Fermi level the density of states, per eV and atom and averaged over about 0.1 eV, is highest (0.58) at −1.10 eV. Within 1.5 eV of the Fermi level it is lowest (0.25) at +0.85 eV.", "The rest of the states lies in shells that aren't named, such as most elements' outer s, or in no orbital, as between the atoms. At the Fermi level it is so large that the named shells are a poor description. Most metals' empty p shells aren't projected on, so their neighbours' counts and shares take in part of that weight."]}, "run_times": {"this_property": ["Our DFT code, r²SCAN single point with density of states (8 atoms, 384 k-points, 2,250-point k-mesh for the density of states): 12 s on 16 vCPUs (AMD EPYC)."]}}